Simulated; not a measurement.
{"formula": "CaLaZnGe", "space_group": "F-43m", "property": "relaxed structure and formation energy", "method": {"name": "r²SCAN", "program": "dft", "known_error": "On alloys and other crystals with few anions or none in our tests, it missed measured formation enthalpies by 0.05 eV per atom and volumes by 1.5% on average. Its competing phases and elements may have used any of our builds. Put on one zero, their energies agreed within 0.13 meV per atom in nine of ten, but about one magnetic run in fifty ended in another state."}, "notes": ["A learned potential took the relaxation's first steps, and DFT finished it. No distortion of lower symmetry was looked for, except any that an order of spins or orbitals brings, so the crystal may be unstable against one.", "The hull is built from a list of measured and predicted phases of these elements, in the same method. Most of those were relaxed by a learned potential and then loosely by DFT, which in a few left the potential's cell as it was.", "The states at the Fermi level are averaged over about 0.1 eV.", "Our list of phases has no other structure of this formula, so none was compared."], "values": {"formation_energy_eV_per_atom": -0.548, "energy_above_hull_meV_per_atom": 136, "cohesive_energy_eV_per_atom": 3.39, "band_gap_eV": 0.0, "states_at_fermi_level_per_eV_per_atom": 0.73, "unenhanced_sommerfeld_coefficient_mJ_per_K2_per_mol_of_atoms": 1.71, "density_g_per_cm3": 5.24, "volume_Å3_per_atom": 25.1, "magnetic_order": "none", "dimensions_of_bonding": 3, "is_polar": false, "nearest_neighbours_Å": {"Ca–Zn": 3.19, "La–Ge": 3.19, "La–Zn": 3.19}, "neighbours": {"Ca": "4 Zn at 3.19 Å, 4 Ge at 3.19 Å and 6 La at 3.69 Å", "La": "4 Zn at 3.19 Å, 4 Ge at 3.19 Å and 6 Ca at 3.69 Å", "Zn": "4 La at 3.19 Å and 4 Ca at 3.19 Å", "Ge": "4 La at 3.19 Å and 4 Ca at 3.19 Å"}, "shortest_distances_of_other_pairs_Å": {"Zn–Ge": 3.69}, "lowest_mixture_of_other_formulas": [{"formula": "Ca2Ge", "space_group": "Pnma", "share_of_atoms": 0.375, "formation_energy_eV_per_atom": -0.723, "structure_is_from": "the Materials Project"}, {"formula": "La4Ge3", "space_group": "I-43d", "share_of_atoms": 0.239, "formation_energy_eV_per_atom": -0.974, "structure_is_by_analogy": true}, {"formula": "LaZn2", "space_group": "Imma", "share_of_atoms": 0.204, "formation_energy_eV_per_atom": -0.4, "structure_is_from": "the Materials Project"}, {"formula": "La2Zn5Ge", "space_group": "Cmcm", "share_of_atoms": 0.182, "formation_energy_eV_per_atom": -0.537, "structure_is_by_analogy": true}], "energy_above_that_mixture_meV_per_atom": 136}, "structure": {"cell": {"a": 7.378}, "sites": [["Ca", "4a", 0, 0, 0], ["La", "4b", 0.5, 0.5, 0.5], ["Zn", "4c", 0.25, 0.25, 0.25], ["Ge", "4d", 0.75, 0.75, 0.75]], "relaxed_in": "r²SCAN", "before_relaxation": {"source": "a calculated one from the Alexandria database", "space_group": "F-43m", "cell": {"a": 7.4}, "sites": [["Ca", "4a", 0, 0, 0], ["La", "4b", 0.5, 0.5, 0.5], ["Zn", "4c", 0.25, 0.25, 0.25], ["Ge", "4d", 0.75, 0.75, 0.75]]}}, "notes_on_the_results": {"notes": ["The formation energy is relative to fcc Ca, double hcp La, hcp Zn and diamond Ge.", "No lower state came from starting with parallel or opposed spins."]}, "run_times": {"relaxation_and_ground_state": ["The learned potential PET-MAD, first guess at the structure, which DFT may not use (4 atoms): 12 s on 4 vCPUs (AMD EPYC).", "r²SCAN single point, 9 runs: from 4 s (4 atoms, 7×7×7 k-mesh, spin-polarised, light settings) to 27 s (8 atoms, 256 k-points, spin-polarised, light settings) on 4 vCPUs, summing to 79 s.", "r²SCAN relaxation, 2 runs (4 atoms, 4 steps): 6 s (7×7×7 k-mesh) and 13 s (13×13×13 k-mesh) on 4 vCPUs.", "r²SCAN single point with band energies (4 atoms, 432 k-points, bands at 96 k-points): 15 s on 4 vCPUs (Intel Xeon).", "Together these used 8.3 vCPU-minutes."]}}